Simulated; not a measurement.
{"formula": "C14H14CoN2O8", "space_group": "P-1", "property": "orbital make-up of the electronic states", "method": {"name": "r²SCAN+rVV10, with Löwdin's projections of the states", "program": "our DFT code", "known_error": "In our tests on 61 crystals, our DFT code and VASP agreed within 0.05 eV on a centre and 1 point on a share nine times in ten, but another choice of orbitals often changes a share by 10 to 60% of itself, and typically moves a centre by 0.1 eV, or by 0.3 for an early metal's d and 0.7 for a metal's p."}, "notes": ["Our DFT code projects the states on free atoms' orbitals, made orthogonal by Löwdin's method, and our own script averages over energy, so counts and shares are approximate.", "A shell's centre is the mean energy of the middle 80% of its filled states, over all its element's atoms, and its marks are the means around their 10% and 90% points. Its count includes its share of the bonds, so a formally empty shell has one too.", "Energies are from the valence-band top, and states are counted down to −12 eV. A shell may have gaps between its marks, so its centre is a mean and needn't be a level. Weight in a distant band can pull a mark far out, and the centre too.", "The shares of the highest filled and the lowest empty state are means over any states that are degenerate with them. Those within 0.3 eV can differ, since a flatter band nearby can outweigh that state.", "The rest of the states lies in shells that aren't named, such as most elements' outer s, or in no orbital, as between the atoms. Most metals' empty p shells aren't projected on, so their neighbours' counts and shares take in part of that weight.", "The remaining notes are on the crystal's structure and ground state.", "Without a U, the gap in r²SCAN+rVV10 of a compound with moments on an open d shell can be several times too narrow.", "r²SCAN+rVV10 can choose the wrong magnetic order, or give one to a crystal that really has none."], "caution": "Some of these results are doubtful; see the notes after them.", "structure": {"cell": {"a": 5.237, "b": 6.962, "c": 9.707, "alpha": 88.4, "beta": 83.15, "gamma": 75.44}, "sites": [["N", "2i", 0.1347, 0.3206, 0.8308], ["H", "2i", 0.2468, 0.5357, 0.0933], ["H", "2i", 0.2788, 0.0094, 0.4349], ["H", "2i", 0.3565, 0.3908, 0.3224], ["H", "2i", 0.3803, 0.8152, 0.8454], ["H", "2i", 0.446, 0.3125, 0.5113], ["H", "2i", 0.5177, 0.1861, 0.7498], ["H", "2i", 0.4761, 0.197, 0.0152], ["Co", "1a", 0, 0, 0], ["C", "2i", 0.0316, 0.4681, 0.5699], ["C", "2i", 0.0552, 0.9374, 0.691], ["C", "2i", 0.0677, 0.0183, 0.4405], ["C", "2i", 0.1058, 0.5592, 0.1856], ["C", "2i", 0.1599, 0.4845, 0.3143], ["C", "2i", 0.2843, 0.3548, 0.5942], ["C", "2i", 0.3318, 0.2823, 0.7244], ["O", "2i", 0.1033, 0.0117, 0.1988], ["O", "2i", 0.1749, 0.2317, 0.9515], ["O", "2i", 0.3009, 0.8609, 0.6857], ["O", "2i", 0.3609, 0.7941, 0.9475]], "relaxed_in": "r²SCAN+rVV10", "starting_structure": "a measured one from the Crystallography Open Database"}, "values": {"filled_shells": {"N 2p": {"electrons_per_atom": 2.2, "centre_eV": -7.77, "lower_mark_eV": -9.7, "upper_mark_eV": -3.3}, "H 1s": {"electrons_per_atom": 0.6, "centre_eV": -7.52, "lower_mark_eV": -10.0, "upper_mark_eV": -5.0}, "Co 3d": {"electrons_per_atom": 7.2, "centre_eV": -1.81, "lower_mark_eV": -5.0, "upper_mark_eV": -0.1}, "C 2p": {"electrons_per_atom": 2.5, "centre_eV": -6.2, "lower_mark_eV": -9.7, "upper_mark_eV": -2.7}, "O 2p": {"electrons_per_atom": 4.8, "centre_eV": -4.68, "lower_mark_eV": -8.9, "upper_mark_eV": -2.1}}, "shares_within_0.3_eV_of_the_valence_band_top_percent": {"Co 3d": 90, "O 2p": 7, "C 2p": 2, "the rest": 1}, "shares_within_0.3_eV_of_the_conduction_band_bottom_percent": {"C 2p": 60, "N 2p": 23, "O 2p": 9, "Co 3d": 3, "the rest": 3}, "shares_of_the_highest_filled_state_percent": {"Co 3d": 88, "O 2p": 9, "C 2p": 1, "the rest": 1}, "shares_of_the_lowest_empty_state_percent": {"C 2p": 60, "N 2p": 24, "O 2p": 10, "Co 3d": 3, "H 1s": 1, "the rest": 3}}, "ground_state": {"method": "r²SCAN+rVV10", "program": "our DFT code", "energy_above_hull_meV_per_atom": 268, "magnetic_order": "antiferromagnetic"}, "notes_on_the_results": {"notes": ["What a shell has below the lowest energy that is counted, as in the 2s bands of N, O and F, is left out, so its count can be short. That limit may run through a band here, so the marks and centres of H 1s may depend on it.", "The remaining notes are on the crystal's structure and ground state.", "Its volume ends 6% smaller than in the measured structure from which it began. The calculation leaves out thermal and zero-point expansion."]}, "run_times": {"this_property": ["Our DFT code, r²SCAN+rVV10 single point with density of states (78 atoms, 45 k-points, 324-point k-mesh for the density of states, spin-polarised): 6.0 min on 16 vCPUs (AMD EPYC)."]}}